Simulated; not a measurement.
{"formula": "C6H12Cl2GeSe2", "space_group": "Cmc2_1", "property": "large polarons", "method": {"name": "r²SCAN+rVV10, by Fröhlich's model and Feynman's solution of it, from the band masses, the Born charges and the vibrations at Γ, with the response to a field in r²SCAN", "program": "dft", "known_error": "In our tests on six simple semiconductors and halides, the electrons' coupling lay within 20% of the value that follows from measurements in five (listed by Devreese, arXiv:cond-mat/0004497) and was half of it in CuCl (whose measured phonon we took from memory), and holes, edges of d or f bands and compounds of Pb, Bi or Po weren't tested."}, "notes": ["Spin–orbit coupling is left out. Where an edge is made of the levels of Se, other than s levels, it can change that carrier's mass severalfold, and the other values change with the mass.", "Masses are in electron masses, at the polar phonons' energy from each band edge, and α is the Fröhlich coupling. The model leaves out short-range forces, which can trap a carrier whatever its α.", "Here k is in the reciprocal vectors of the cell that is given.", "The remaining notes are on the crystal's structure and ground state.", "The gap in r²SCAN+rVV10 is typically 20 to 30% too narrow, by our tests."], "caution": "Some of these results are doubtful; see the notes after them.", "structure": {"cell": {"a": 8.985, "b": 11.466, "c": 10.561}, "sites": [["Ge", "4a", 0, 0.0764, -0.003], ["C", "4a", 0, 0.2236, 0.5844], ["C", "4a", 0, 0.4255, 0.2939], ["C", "8b", 0.1446, 0.3796, 0.3491], ["C", "8b", 0.1447, 0.2846, 0.6169], ["H", "4a", 0, 0.1423, 0.6398], ["H", "4a", 0, 0.1959, 0.4852], ["H", "4a", 0, 0.4017, 0.1932], ["H", "4a", 0, 0.4791, 0.7974], ["H", "8b", 0.1504, 0.2845, 0.3481], ["H", "8b", 0.1475, 0.3112, 0.716], ["H", "8b", 0.2394, 0.2274, 0.5983], ["H", "8b", 0.2389, 0.413, 0.2948], ["Se", "8b", 0.1866, 0.4297, 0.5239], ["Cl", "4a", 0, 0.0931, 0.2169], ["Cl", "4a", 0, 0.2727, 0.9522]], "relaxed_in": "r²SCAN+rVV10", "starting_structure": "a measured one from the Crystallography Open Database"}, "values": {"electron_frohlich_coupling": 3.43, "electron_polaron_binding_meV": 76, "electron_polaron_mass_m_e": 3.7, "hole_frohlich_coupling": null, "hole_polaron_binding_meV": null, "hole_polaron_mass_m_e": null, "mean_longitudinal_polar_phonon_meV": 21}, "ground_state": {"method": "r²SCAN+rVV10", "program": "dft", "energy_above_hull_meV_per_atom": 98, "magnetic_order": "none"}, "notes_on_the_results": {"notes": ["ε∞ is 3.68 and ε₀ is 5.96, and 1/ε∞ − 1/ε₀, as a mean over directions, is 0.0940. The longitudinal polar modes that screen most lie between 11 and 38 meV. One mean stands for them only roughly.", "Electrons, at the zone-boundary point k = (0, 1, 0): the conductivity mass is 1.3, and α uses ⟨√m⟩² = 1.9. Summed over the polar modes, α is 3.43, and with a mean phonon of 21 meV the length √(ħ/2mω) is 9.8 Å. The polaron is bound by 75.8 meV, and its mass is 3.7. With the band's anisotropy, the coupling adds to the polaron's mass, to first order, as α = 4.63 would in a round band. By direction and band, the masses run from about 0.56 to 6.7 or more, so one mass stands for them only roughly.", "Holes, at a point near k = (0.5, 0, 0): the conductivity mass is 0.54, and α uses ⟨√m⟩² = 1.7. Summed over the polar modes, α is 2.79, and with a mean phonon of 22 meV the length √(ħ/2mω) is 10.2 Å. The polaron is bound by 63.6 meV, and its mass is 2.4. With the band's anisotropy, the coupling adds to the polaron's mass, to first order, as α = 6.03 would in a round band. By direction and band, the masses run from about 0.18 to 67 or more, so one mass stands for them only roughly. The polaron's mass is unsure, since at so strong a coupling it rises steeply with any error in α, and the carrier may trap itself. None of these numbers for the holes counts as a value, since in some directions their band turns back short of the energy at which its mass is fitted, so that the fitted masses jump from one direction to the next.", "Each band within 0.12 eV of an edge is calculated out to 0.4 Å⁻¹ from it, and interpolated smoothly between the calculated directions. The conductivity mass is from the carriers' mean squared speed in those bands, by Boltzmann's weights. Their kT is set to two fifths of the phonons' energy, so that a parabolic band's current would be carried at that energy.", "For the coupling and the range of masses, a band is taken as a parabola in each direction, which understates α and the polaron's mass where it flattens further out. Where it doesn't reach the phonons' energy, the parabola is fitted where it comes nearest to that, and is rough. In the coupling, a split-off band counts by its Boltzmann factor at 300 K, or is left out if it's over 0.04 eV away and flat in some direction. A polaron's mass is the conductivity mass times the factor that Feynman's whole solution gives for the ellipsoid that best fits its band.", "The lowest vibration at Γ, at 30 cm⁻¹, is too near zero to tell whether the crystal would distort.", "The stiffness against its softest strain is too small, or too uncertain, to tell whether the structure is mechanically stable."]}, "run_times": {"this_property": ["r²SCAN+rVV10 finite-difference Γ-point phonons with their ground state (46 atoms, 32 k-points): 6.8 min on 16 vCPUs (AMD EPYC).", "r²SCAN DFPT permittivity and Born charges with their ground state (46 atoms, 32 k-points, further k-points of its own for the field's response): 7 s on one H100 GPU.", "r²SCAN+rVV10 single point with band energies, 2 runs (46 atoms, 24 k-points): 48 s (bands at 56 k-points) and 69 s (bands at 98 k-points) on 16 vCPUs (Intel Xeon).", "r²SCAN+rVV10 single point with band energies (46 atoms, 24 k-points, bands at 169 k-points): 3.2 min on 16 vCPUs (Intel Xeon).", "Together these used 3.2 vCPU-hours and 7 s of an H100."]}}